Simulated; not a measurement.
{"formula": "PrCr2B6", "space_group": "Immm", "property": "Bader charges", "method": {"name": "r²SCAN, with Bader's analysis of the density", "program": "our DFT code", "known_error": "In our tests on ten compounds of lanthanides with 4f in the core, our DFT code's charge on the lanthanide was 0.03 to 0.08 e higher than VASP's, and no other element's differed by more."}, "notes": ["Sites are numbered by element in the order of the structure's list, and are given only where an element's atoms differ by 0.05 e or more.", "A Bader charge is not an oxidation state: in a salt it's usually smaller, and in an alloy it also counts how the atoms share the space.", "Our own script averages the atoms' charges, and gives any maximum of the density on a bond between two like atoms of a non-metal or metalloid to those atoms.", "Electrons between the atoms, as in an electride, count as an atom's unless the density has a maximum there.", "The remaining notes are on the crystal's structure and ground state.", "Pr is calculated as trivalent, with its 4f electrons held in the core, so their moment and levels are left out. Its PAW file is pslibrary's, regenerated with an added f projector that was set by agreement with VASP.", "r²SCAN puts the magnetic metals Cr, Fe and Co too low in energy beside many of their compounds, so one that has been made can seem unstable, most of all where that element is among its competing phases.", "r²SCAN can give a metal moments that are too large, or that the real one lacks, and can choose the wrong order."], "values": {"mean_charges_e": {"Pr": 1.54, "Cr": 0.97, "B": -0.58}, "charges_of_unlike_sites_e": {"B1": -0.63, "B2": -0.55}, "mean_basin_volumes_Å3": {"Pr": 16.9, "Cr": 8.8, "B": 8.7}}, "structure": {"cell": {"a": 3.126, "b": 6.643, "c": 8.335}, "sites": [["Pr", "2a", 0, 0, 0], ["Cr", "4j", 0.5, 0, 0.3453], ["B", "4h", 0, 0.1374, 0.5], ["B", "8l", 0, 0.2337, 0.3022]], "relaxed_in": "r²SCAN", "starting_structure": "a calculated one from the Materials Project"}, "ground_state": {"method": "r²SCAN", "program": "our DFT code", "energy_above_hull_meV_per_atom": 27, "magnetic_order_without_4f_moments": "antiferromagnetic"}, "run_times": {"this_property": ["Our DFT code, r²SCAN single point with Bader charges (18 atoms, 504 k-points, spin-polarised): 48 s on 16 vCPUs (AMD EPYC)."]}}